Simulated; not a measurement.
{"material": "amorphous Ta₆₀Zr₃₂Si₈ oxide", "family": "amorphous high-κ oxides", "design": {"base": "Ta", "second": "Si", "second_percent": 8, "third": "Zr", "third_percent": 32, "fourth": null, "fourth_percent": 0, "nitrogen": 0}, "nominal_atomic_percent": {"O": 69.7, "Si": 2.42, "Ta": 18.18, "Zr": 9.7}, "method": "One cell of this glass, which learned potentials quenched from the melt and DFT then relaxed. One cell's values scatter about the glass's. Springs kept the hot anions from pairing. So fast a quench leaves more disorder than a real glass has, and the composition may really crystallise or unmix. VASP then calculated the cells in r²SCAN+rVV10 at one k-point, without spin. A cell counts as relaxed if no force is over 0.15 eV/Å. A learned potential proposes how the ions follow a strain or a field, and directions in which it slides are pinned. That can leave one cell's modulus a fifth too high. The moduli are Voigt's averages, an upper bound. Neighbours are counted within 1.32 times the cation's usual distance to its three nearest anions, and their means are over the cations. The mean bond length averages each kind of bond's median. The formation energy is from the elements' crystals and molecules, whose runs had their own cutoff and k-meshes, with no correction. The electrons' responses are plain r²SCAN's. The spectrum is of independent electrons on a finer mesh, with the empty bands raised by HSE06's shift. Tauc's line is fitted where α is 30,000 to 200,000 per cm, and no gap is given where it ends well below the cells' lowest transitions. The index is at 633 nm, from ε∞ in a finite field, with that spectrum's dispersion.", "check_against_measurements": {"summary": "Against measurements on dense films and bulk glasses of oxides and oxynitrides, this method's mean error, and its root-mean-square error in a change, were: density 1% low and 5% (45 cases); Young's modulus 18% low and 21% (29 cases); index 1% high and 3% (34 cases); dielectric constant κ 3% low and 37% (76 cases); Tauc gap 13% low and 23% (31 cases, and 1 with no value). Over amorphous materials of all sorts, they were 1% high and 2% for 50 bond lengths, and 1% high and 13% for 53 coordination numbers. No formation energy or thermal conductivity was compared.", "properties": {"density": {"bar": "met", "least_change_taken_as_resolved": "12%"}, "Young's modulus": {"bar": "missed, with an error in a change of 21% (23% among films), against a bar of 11% and 64% for predicting no change", "least_change_taken_as_resolved": "26%"}, "refractive index": {"bar": "missed, with an error in a change of 4.1% among films, against a bar of 3.5% and 19% for predicting no change", "least_change_taken_as_resolved": "7%"}, "dielectric constant κ": {"bar": "missed, with an error in a change of 37% (45% among films), against a bar of 15% and 90% for predicting no change", "least_change_taken_as_resolved": "57%"}, "Tauc gap": {"bar": "missed, with an error in a change of 23%, against a bar of 9% and 39% for predicting no change", "least_change_taken_as_resolved": "26%"}, "mean bond length": {"bar": "missed, with an error in a change of 2.7% among films, against a bar of 2% and 22% for predicting no change", "least_change_taken_as_resolved": "4%"}, "mean coordination number": {"bar": "missed, with an error in a change of 13% (15% among films), against a bar of 10% and 69% for predicting no change", "least_change_taken_as_resolved": "17%"}}}, "known_limit": "In the comparison with measurements, five of nine films with much La or Zr had a calculated κ of 1.6 to 1.8 times the measured one, though two of LaLuO₃ had a third too little. So a rise in κ that comes from adding either may not be real.", "atoms_in_the_cell": {"O": 69, "Si": 3, "Ta": 18, "Zr": 9}, "density_g_per_cm3": 6.73, "youngs_modulus_gpa": 101.432, "mean_coordination": 5.8, "mean_bond_length_angstrom": 2.006, "formation_energy_ev_per_atom": -3.174, "static_dielectric_constant": 16.42, "refractive_index": 2.075, "tauc_gap_ev": 4.831, "bulk_modulus_gpa": 91.94, "shear_modulus_gpa": 38.534, "electronic_dielectric_constant": 4.149, "hse06_gap_between_levels_at_gamma_ev": 4.829, "failures": [], "structure_from_the_learned_potential": {"cubic_cell_side_angstrom": 10.949, "positions_angstrom": {"O": [[0.204, 7.624, 9.277], [9.769, 5.436, 10.55], [4.798, 4.271, 6.787], [0.704, 6.964, 5.149], [5.233, 0.171, 3.732], [3.064, 4.012, 1.402], [9.542, 5.228, 8.092], [6.43, 7.795, 0.173], [7.67, 1.574, 10.263], [8.61, 6.4, 4.78], [1.497, 9.866, 10.382], [4.515, 3.74, 4.094], [9.403, 9.372, 4.867], [10.154, 0.684, 9.829], [0.217, 3.292, 9.132], [5.731, 6.186, 5.029], [1.93, 1.947, 10.893], [0.355, 8.824, 3.103], [3.237, 8.828, 5.69], [6.802, 0.268, 8.101], [2.05, 10.737, 4.027], [7.215, 10.767, 5.44], [5.634, 4.481, 0.805], [3.038, 1.628, 2.303], [7.108, 6.638, 8.851], [4.516, 2.06, 0.213], [1.151, 5.699, 7.314], [2.994, 6.431, 3.557], [9.191, 10.779, 7.501], [6.176, 9.71, 1.761], [8.184, 9.072, 9.432], [10.252, 4.157, 5.192], [3.598, 10.129, 1.182], [0.056, 5.789, 2.378], [7.426, 4.235, 9.773], [2.944, 1.661, 5.907], [5.266, 6.934, 2.478], [7.812, 3.139, 4.904], [9.539, 7.721, 7.164], [8.395, 0.04, 2.97], [5.549, 3.027, 8.922], [2.881, 7.811, 8.44], [5.323, 9.727, 9.734], [4.044, 7.686, 10.723], [5.969, 2.211, 6.107], [7.026, 2.289, 1.605], [2.923, 3.395, 8.443], [1.914, 5.644, 10.178], [9.389, 7.785, 0.359], [9.58, 1.554, 4.83], [8.187, 5.881, 1.944], [6.198, 8.391, 4.418], [3.869, 8.845, 3.173], [6.618, 4.804, 3.393], [5.628, 8.699, 7.585], [3.513, 6.442, 6.034], [7.981, 8.328, 2.726], [8.727, 2.448, 7.95], [1.967, 7.557, 1.382], [9.454, 3.36, 2.76], [8.485, 10.523, 0.428], [9.485, 3.187, 0.294], [10.671, 0.862, 2.069], [4.26, 0.136, 7.539], [0.313, 10.9, 5.703], [1.642, 0.618, 8.118], [1.03, 9.027, 7.015], [4.722, 6.03, 8.792], [7.188, 4.804, 6.771]], "Si": [[5.466, 10.234, 8.193], [3.108, 2.477, 0.93], [9.366, 3.096, 4.366]], "Ta": [[9.245, 3.691, 9.256], [6.896, 10.108, 3.743], [7.21, 6.656, 3.639], [8.369, 0.017, 9.334], [6.025, 4.075, 5.209], [10.132, 9.464, 6.53], [5.541, 7.699, 9.261], [7.947, 8.756, 0.858], [1.088, 0.601, 9.84], [9.612, 4.908, 1.428], [4.716, 8.552, 1.347], [1.566, 4.536, 8.79], [4.305, 7.497, 4.617], [6.107, 4.809, 8.287], [1.185, 7.179, 3.029], [3.531, 10.894, 2.926], [2.125, 7.405, 6.806], [6.201, 2.892, 0.009]], "Zr": [[4.211, 2.298, 7.265], [9.286, 7.122, 9.28], [1.887, 7.79, 10.291], [10.117, 5.916, 6.103], [10.609, 10.727, 3.707], [8.862, 1.441, 1.324], [4.533, 4.904, 2.463], [7.871, 1.47, 6.298], [2.299, 10.785, 6.224]]}}, "structure_relaxed_by_dft": {"cubic_cell_side_angstrom": 10.912, "positions_angstrom": {"O": [[0.217, 7.565, 9.22], [9.737, 5.411, 10.487], [4.781, 4.247, 6.748], [0.732, 6.953, 5.135], [5.252, 0.179, 3.725], [3.051, 4.024, 1.397], [9.52, 5.2, 8.05], [6.373, 7.761, 0.141], [7.653, 1.597, 10.219], [8.603, 6.381, 4.753], [1.47, 9.822, 10.37], [4.484, 3.719, 4.073], [9.347, 9.349, 4.821], [10.108, 0.685, 9.806], [0.221, 3.252, 9.095], [5.724, 6.145, 5.001], [1.914, 1.964, 10.868], [0.348, 8.793, 3.094], [3.214, 8.809, 5.684], [6.741, 0.256, 8.094], [2.036, 10.707, 4.024], [7.199, 10.708, 5.444], [5.605, 4.497, 0.783], [3.036, 1.644, 2.318], [7.035, 6.602, 8.802], [4.5, 2.06, 0.216], [1.172, 5.692, 7.304], [3.008, 6.4, 3.562], [9.141, 10.734, 7.475], [6.169, 9.674, 1.752], [8.145, 9.032, 9.412], [10.242, 4.144, 5.175], [3.586, 10.12, 1.184], [0.07, 5.778, 2.375], [7.404, 4.226, 9.741], [2.918, 1.676, 5.888], [5.27, 6.932, 2.483], [7.8, 3.12, 4.863], [9.484, 7.689, 7.134], [8.385, 0.068, 2.95], [5.55, 2.994, 8.882], [2.956, 7.848, 8.455], [5.238, 9.668, 9.704], [4.007, 7.604, 10.719], [5.952, 2.191, 6.065], [7.003, 2.291, 1.613], [2.928, 3.378, 8.443], [1.891, 5.618, 10.182], [9.36, 7.745, 0.358], [9.574, 1.547, 4.799], [8.161, 5.884, 1.925], [6.199, 8.353, 4.423], [3.863, 8.828, 3.178], [6.61, 4.776, 3.359], [5.59, 8.656, 7.536], [3.529, 6.44, 6.054], [7.962, 8.316, 2.71], [8.686, 2.42, 7.912], [1.986, 7.556, 1.408], [9.436, 3.36, 2.736], [8.416, 10.499, 0.41], [9.464, 3.182, 0.284], [10.663, 0.862, 2.023], [4.217, 0.12, 7.499], [0.292, 10.858, 5.691], [1.623, 0.62, 8.104], [1.011, 8.992, 7.012], [4.652, 5.942, 8.759], [7.182, 4.766, 6.727]], "Si": [[5.414, 10.178, 8.165], [3.095, 2.485, 0.938], [9.359, 3.09, 4.339]], "Ta": [[9.22, 3.666, 9.228], [6.911, 10.065, 3.734], [7.197, 6.643, 3.609], [8.323, 0.027, 9.297], [6.023, 4.047, 5.166], [10.083, 9.431, 6.489], [5.433, 7.637, 9.204], [7.896, 8.718, 0.817], [1.077, 0.605, 9.829], [9.588, 4.9, 1.418], [4.689, 8.532, 1.338], [1.565, 4.516, 8.778], [4.311, 7.478, 4.622], [6.092, 4.783, 8.245], [1.188, 7.154, 3.06], [3.536, 10.874, 2.939], [2.143, 7.405, 6.838], [6.182, 2.904, 0.013]], "Zr": [[4.201, 2.292, 7.242], [9.248, 7.098, 9.235], [1.876, 7.757, 10.296], [10.094, 5.897, 6.086], [10.592, 10.7, 3.676], [8.838, 1.439, 1.309], [4.514, 4.902, 2.466], [7.854, 1.466, 6.263], [2.281, 10.765, 6.21]]}}, "run_times": ["melt and quench on the learned potential PET-MAD-S 1.6 (with VASP's single points, to correct its pressure), 6 runs (99 atoms): 6,090 to 7,406 s each on 4 vCPUs (AMD EPYC).", "r²SCAN+rVV10 relaxation in VASP, 6 runs (99 atoms): 363 to 1,624 s each on 16 vCPUs (AMD EPYC).", "r²SCAN response to a field in VASP, 4 runs (99 atoms): 1,329 to 2,984 s each on 16 vCPUs (AMD EPYC, Intel Xeon).", "r²SCAN response to a field in VASP (again, by damped steps, as the Born charges had missed their sum rule), 2 runs (99 atoms): 1,761 to 4,251 s each on 16 vCPUs (AMD EPYC, Intel Xeon).", "r²SCAN+rVV10 force constants in VASP, 4 runs (99 atoms): 473 to 866 s each on 16 vCPUs (AMD EPYC, Intel Xeon).", "r²SCAN+rVV10 elastic constants in VASP, 6 runs (99 atoms): 837 to 1,381 s each on 16 vCPUs (AMD EPYC, Intel Xeon).", "HSE06 levels in VASP, 4 runs (99 atoms): 217 to 386 s each on 16 vCPUs (AMD EPYC).", "r²SCAN optical spectrum in VASP, 4 runs (99 atoms): 629 to 1,034 s each on 16 vCPUs (AMD EPYC, Intel Xeon)."]}